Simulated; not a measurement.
{"formula": "Mg2V2O7", "space_group": "P2_1/c", "property": "point defect", "of": {"defect": "interstitial V"}, "method": {"name": "HSE06 supercell at one k-point, with the atoms held where r²SCAN left them after a search in PBEsol, and corrected for its size", "program": "VASP 6.6.1, with our DFT code for the band gap and the permittivities, and pydefect 0.10.1 for the correction"}, "notes": ["Charges from +5 to −1 were calculated, in a supercell of 88 atoms whose images lie 10.5 Å apart. There, at one mean-value k-point, away from Γ, VASP relaxed 38 defect structures with PBEsol, and then, with r²SCAN, the best at each charge that the defect held. A relaxation stops, often at its first step in the second functional, once it is predicted to gain under 4 meV more in the first or 8 meV in the second, and that gain is counted. One that runs out of steps may have up to 50 meV left. The size correction (after Kumagai and Oba) uses a static permittivity of 7.2 to 9.2 by axis.", "Where V has a partly filled d or f shell, its levels are less sure, since its structures and spins come from semilocal functionals, and a hybrid too can misplace such a shell.", "Only its likeliest places were calculated, so a lower one may have been missed. Only the nearest neighbours are listed, so longer bonds may be left out.", "The remaining notes are on the crystal's structure and ground state.", "In our tests on thirteen oxides of pentavalent V, the gap in r²SCAN was from 13% narrower than the measured one to 30% wider, and more often wider."], "caution": "Some of these results are doubtful; see the notes after them.", "structure": {"cell": {"a": 6.602, "b": 8.388, "c": 9.457, "beta": 100.71}, "sites": [["Mg", "4e", 0.1469, 0.1215, 0.4637], ["Mg", "4e", 0.3077, 0.1105, 0.1811], ["V", "4e", 0.1931, 0.02, 0.8143], ["V", "4e", 0.3595, 0.7419, 0.0308], ["O", "4e", 0.0288, 0.0781, 0.2472], ["O", "4e", 0.149, 0.6216, 0.9956], ["O", "4e", 0.1718, 0.1309, 0.9598], ["O", "4e", 0.2519, 0.1406, 0.6845], ["O", "4e", 0.3226, 0.6278, 0.652], ["O", "4e", 0.3917, 0.6297, 0.3767], ["O", "4e", 0.4295, 0.1307, 0.399]], "relaxed_in": "r²SCAN", "starting_structure": "a measured one from the Crystallography Open Database"}, "values": {"host_band_gap_eV": 4.78, "stable_charges": [4, 3, 2, 1, 0, -1], "transition_levels": [{"charges": "+4/+3", "above_valence_band_eV": 0.91, "below_conduction_band_eV": 3.87}, {"charges": "+3/+2", "above_valence_band_eV": 1.36, "below_conduction_band_eV": 3.42}, {"charges": "+2/+1", "above_valence_band_eV": 2.93, "below_conduction_band_eV": 1.86}, {"charges": "+1/0", "above_valence_band_eV": 3.13, "below_conduction_band_eV": 1.65}, {"charges": "0/-1", "above_valence_band_eV": 3.52, "below_conduction_band_eV": 1.26}]}, "ground_state": {"method": "r²SCAN", "program": "our DFT code", "energy_above_hull_meV_per_atom": 0, "magnetic_order": "none"}, "notes_on_the_results": {"notes": ["VASP then ran HSE06 on seven of the defect's structures and on the perfect cell, with the atoms held. Those are the states that were stable in r²SCAN or might become so, with any other spin that lay lowest in PBEsol but that neither of the two could hold, and the hybrid hasn't tested any other charge. The valence-band top is the perfect cell's highest level, moved by r²SCAN's step from its k-point to the true top, and the gap of 4.8 eV is HSE06's by our DFT code.", "As the Fermi level rises through the gap, the defect's charge goes from +4 to +3, then +2, then +1, then 0, then −1. (+4/+3) lies 0.91 eV above the valence-band top and 3.87 eV below the conduction-band bottom. (+3/+2) lies 1.36 eV above the valence-band top and 3.42 eV below the conduction-band bottom. (+2/+1) lies 2.93 eV above the valence-band top and 1.86 eV below the conduction-band bottom. (+1/0) lies 3.13 eV above the valence-band top and 1.65 eV below the conduction-band bottom. (0/−1) lies 3.52 eV above the valence-band top and 1.26 eV below the conduction-band bottom.", "Counting from the valence-band top, the study from r²SCAN's energies, in the same gap, has (+4/+3) at 1.19 eV; (+3/+2) at 1.65 eV; (+2/+1) at 2.76 eV; (+1/0) at 3.47 eV; (0/−1) at 3.94 eV.", "At a charge of +3, with two unpaired electrons and 88% of the atoms' spin on one V, it has 5 O at 1.90 to 2.15 Å. At a charge of +2, with one unpaired electron and 93% of the atoms' spin on two V, it has 4 O at 1.68 to 2.02 Å, and one V atom has moved 1.2 Å away from it. At a charge of +4, with one unpaired electron and 85% of the atoms' spin on one V, it has 6 O at 1.84 to 2.10 Å, and 2 O atoms have moved 0.8 to 0.9 Å towards it. At a charge of +1, with four unpaired electrons and 89% of the atoms' spin on two V, it has 6 O at 1.98 to 2.18 Å. At a charge of 0, with one unpaired electron and 89% of the atoms' spin on three V, it has 5 O at 1.88 to 2.26 Å.", "At a charge of −1, HSE06 leaves a force of 1.1 eV/Å, net of any in the perfect cell, on an atom, so that state might gain up to some tenths of an eV by relaxing.", "In r²SCAN another spin lay about as low at a charge of +1, 0 and −1. The hybrid may not have been run with that spin, so such a charge may be more stable than it seems here.", "The charge +1 is stable by only 0.10 eV, which is within this method's error, so it may not be stable at all. In the study in r²SCAN, the last electron at a charge of −1 is bound hardly more deeply, if at all, than one that traps itself in the perfect crystal, which gains 0.86 eV with its self-interaction avoided. So it may belong or pass to the host, and that charge may not be stable. In such a compound of V, HSE06's gap may be too wide as well as too narrow, and the levels' depths err with it."], "on_the_method": {"known_error": "This sort of defect wasn't checked systematically, but donors' levels deeper than 0.1 eV were 0.3 eV from measured ones on average, and anion vacancies' 0.5 eV."}}, "run_times": {"this_property": ["Our DFT code, r²SCAN single point (44 atoms, 24 k-points): 8 s on 16 vCPUs (AMD EPYC).", "Our DFT code, HSE06 single point with band energies (44 atoms, 12 k-points, bands at 3 k-points): 3.8 min on 16 vCPUs (AMD EPYC).", "Our DFT code, r²SCAN single point with band energies (44 atoms, 36 k-points, bands at 4 k-points): 12 s on 16 vCPUs (AMD EPYC).", "Our DFT code, r²SCAN DFPT Γ-point phonons, permittivity and Born charges with their ground state (44 atoms, 24 k-points, further k-points of its own for the field's response): 3.5 min on 16 vCPUs (AMD EPYC).", "pydefect, finite-size charge corrections, 47 runs: 2 to 3 s each on 4 vCPUs, summing to 98 s.", "Its runs, timed or not, include those on the perfect crystal, and the semilocal search for the defect's structures."]}}